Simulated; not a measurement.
{"formula": "MgSnP2", "space_group": "I-42d", "property": "self-trapping of a carrier as a small polaron", "of": {"carrier": "hole"}, "method": {"name": "r²SCAN supercell at one k-point, searched from several distortions in PBEsol, with the carrier's self-interaction avoided by taking its energy from an orbital of the distorted, neutral cell and its forces from a run with a twentieth of it", "program": "VASP 6.6.1, with our DFT code for the permittivities", "known_error": "In 34 cases in oxides and halides, of which only three were free holes, it agreed with measurement on whether a carrier traps itself."}, "notes": ["A starting distortion around a single atom was calculated for P, and for no other element.", "The values leave out spin–orbit coupling.", "The remaining notes are on the crystal's structure and ground state.", "The gap in r²SCAN is typically 20 to 30% too narrow, by our tests."], "values": {"trapping_energy_eV": 0.0}, "structure": {"cell": {"a": 5.901, "c": 11.496}, "sites": [["Mg", "4a", 0, 0, 0], ["Sn", "4b", 0, 0, 0.5], ["P", "8d", 0.2537, 0.25, 0.125]], "relaxed_in": "r²SCAN", "starting_structure": "a calculated one from the Materials Project"}, "ground_state": {"method": "r²SCAN", "program": "our DFT code", "energy_above_hull_meV_per_atom": 0, "magnetic_order": "none"}, "notes_on_the_results": {"notes": ["The supercell has 48 atoms, and its images lie 11.0 Å apart. In that cell, at one mean-value k-point, away from Γ, VASP relaxed one starting distortion with PBEsol, in which it never bound the hole, and then that one with r²SCAN. In r²SCAN, at that k-point, the undistorted cell's highest filled orbital is 81% on P and 14% on Sn, counting only what lies within spheres about the atoms.", "No self-trapped hole was found. From the likeliest starting structure it spread too far to count as localised in both functionals, even when the forces that it exerts on the atoms were artificially increased. So the trapping energy is given as 0. A large polaron, wider than the cell, isn't ruled out."]}, "run_times": {"this_property": ["Our DFT code, r²SCAN single point (8 atoms, 75 k-points): 9 s on 4 vCPUs (Intel Xeon Platinum 8488C).", "Our DFT code, r²SCAN DFPT Γ-point phonons, permittivity and Born charges with their ground state (8 atoms, 75 k-points, 7×7×7 k-mesh for the density and further k-points of its own for the field's response): 73 s on 4 vCPUs (Intel Xeon 6975P-C).", "pydefect, finite-size charge corrections: 2 s on 4 vCPUs (Intel Xeon)."]}}